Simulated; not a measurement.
{"formula": "ZrNF", "space_group": "P2_1/c", "property": "orbital make-up of the electronic states", "method": {"name": "r²SCAN, with Löwdin's projections of the states", "program": "our DFT code", "known_error": "In our tests on 61 crystals, our DFT code and VASP agreed within 0.05 eV on a centre and 1 point on a share nine times in ten, but another choice of orbitals often changes a share by 10 to 60% of itself, and typically moves a centre by 0.1 eV, or by 0.3 for an early metal's d and 0.7 for a metal's p."}, "notes": ["Our DFT code projects the states on free atoms' orbitals, made orthogonal by Löwdin's method, and our own script averages over energy, so counts and shares are approximate.", "A shell's centre is the mean energy of the middle 80% of its filled states, over all its element's atoms, and its marks are the means around their 10% and 90% points. Its count includes its share of the bonds, so a formally empty shell has one too.", "What a shell has below the lowest energy that is counted, as in the 2s bands of N, O and F, is left out, so its count can be short.", "Energies are from the valence-band top, and states are counted down to −12 eV. A shell may have gaps between its marks, so its centre is a mean and needn't be a level. Weight in a distant band can pull a mark far out, and the centre too.", "The shares of the highest filled and the lowest empty state are means over any states that are degenerate with them. Those within 0.3 eV can differ, since a flatter band nearby can outweigh that state.", "The rest of the states lies in shells that aren't named, such as most elements' outer s, or in no orbital, as between the atoms. Most metals' empty p shells aren't projected on, so their neighbours' counts and shares take in part of that weight.", "The remaining notes are on the crystal's structure and ground state.", "The gap in r²SCAN is typically 20 to 30% too narrow, by our tests."], "structure": {"cell": {"a": 5.376, "b": 5.323, "c": 5.395, "beta": 99.98}, "sites": [["Zr", "4e", 0.1796, 0.0214, 0.2848], ["N", "4e", 0.0374, 0.7473, 0.5092], ["F", "4e", 0.4508, 0.1708, 0.6591]], "relaxed_in": "r²SCAN", "starting_structure": "a calculated one from the Materials Project"}, "values": {"filled_shells": {"Zr 4d": {"electrons_per_atom": 1.9, "centre_eV": -3.45, "lower_mark_eV": -6.5, "upper_mark_eV": -1.4}, "N 2p": {"electrons_per_atom": 4.1, "centre_eV": -2.37, "lower_mark_eV": -3.9, "upper_mark_eV": -0.5}, "F 2p": {"electrons_per_atom": 5.6, "centre_eV": -5.85, "lower_mark_eV": -6.8, "upper_mark_eV": -4.4}}, "shares_within_0.3_eV_of_the_valence_band_top_percent": {"N 2p": 86, "Zr 4d": 10, "F 2p": 1, "the rest": 4}, "shares_within_0.3_eV_of_the_conduction_band_bottom_percent": {"Zr 4d": 91, "N 2p": 5, "F 2p": 2, "the rest": 2}, "shares_of_the_highest_filled_state_percent": {"N 2p": 87, "Zr 4d": 10, "the rest": 3}, "shares_of_the_lowest_empty_state_percent": {"Zr 4d": 95, "N 2p": 1, "F 2p": 1, "the rest": 3}}, "ground_state": {"method": "r²SCAN", "program": "our DFT code", "energy_above_hull_meV_per_atom": 0, "magnetic_order": "none"}, "run_times": {"this_property": ["Our DFT code, r²SCAN single point with density of states (12 atoms, 5×5×5 k-mesh, 11×11×11 k-mesh for the density of states): 21 s on 16 vCPUs (AMD EPYC)."]}}